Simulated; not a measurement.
{"formula": "La4SnSbN", "space_group": "Cmcm", "property": "relaxed structure and formation energy", "method": {"name": "r²SCAN+rVV10", "program": "dft", "known_error": "On compounds with a large volume per atom in our tests, it missed measured formation enthalpies by 0.06 eV per atom and volumes by 1.7% on average. Its competing phases and elements may have used any of our builds. Put on one zero, their energies agreed within 0.13 meV per atom in nine of ten, but about one magnetic run in fifty ended in another state."}, "notes": ["The values with spin–orbit coupling rest on a further run, with no atom moved and the spins started along c. All the others leave it out.", "The hull is built from a list of measured and predicted phases of these elements, in the same method. Most of those were relaxed by a learned potential and then loosely by DFT, which in a few left the potential's cell as it was.", "The states at the Fermi level are averaged over about 0.1 eV.", "A label such as La1 counts that element's sites, in the structure's order.", "Our list of phases has no other structure of this formula, so none was compared.", "r²SCAN+rVV10 can give a metal moments that are too large, or that the real one lacks, and can choose the wrong order."], "values": {"formation_energy_eV_per_atom": -1.213, "energy_above_hull_meV_per_atom": 68, "cohesive_energy_eV_per_atom": 5.21, "band_gap_eV": 0.0, "states_at_fermi_level_per_eV_per_atom": 0.47, "unenhanced_sommerfeld_coefficient_mJ_per_K2_per_mol_of_atoms": 1.1, "density_g_per_cm3": 6.48, "volume_Å3_per_atom": 29.68, "magnetic_order": "ferromagnetic", "kind_of_order_is_decided_in_this_method": true, "net_moment_μB_per_formula_unit": 1.33, "formation_energy_with_spin_orbit_eV_per_atom": -1.215, "band_gap_with_spin_orbit_eV": 0.0, "states_at_fermi_level_with_spin_orbit_per_eV_per_atom": 0.47, "dimensions_of_bonding": 3, "is_polar": false, "nearest_neighbours_Å": {"La–N": 2.48, "La–Sb": 3.27, "La–Sn": 3.36}, "neighbours": {"La1": "3 Sb (1 at 3.27 and 2 at 3.50 Å), 2 Sn at 3.49 Å, 1 N at 3.50 Å and 4 La at 3.90 Å", "La2": "1 N at 2.48 Å, 3 Sn (1 at 3.36 and 2 at 3.48 Å), 2 Sb at 3.48 Å and 4 La at 3.81 Å", "La3": "2 N at 2.48 Å (180° apart), 2 Sb at 3.44 Å, 8 La at 3.44 to 3.90 Å and 2 Sn at 3.46 Å", "Sn": "9 La at 3.36 to 3.49 Å", "Sb": "9 La at 3.27 to 3.50 Å", "N": "6 La (5 at 2.48 and 1 at 3.50 Å) [NLa₅ square pyramid]"}, "lowest_mixture_of_other_formulas": [{"formula": "La3SnN", "space_group": "Pm-3m", "share_of_atoms": 0.714, "formation_energy_eV_per_atom": -1.186, "structure_is_from": "the Materials Project"}, {"formula": "LaSb", "space_group": "Fm-3m", "share_of_atoms": 0.286, "formation_energy_eV_per_atom": -1.52, "structure_is_from": "the Materials Project"}], "energy_above_that_mixture_meV_per_atom": 68}, "structure": {"cell": {"a": 6.884, "b": 17.501, "c": 6.898}, "sites": [["La", "4c", 0, 0.0758, 0.25], ["La", "4c", 0, 0.4176, 0.25], ["La", "8d", 0.25, 0.25, 0], ["Sn", "4c", 0, 0.6094, 0.25], ["Sb", "4c", 0, 0.8889, 0.25], ["N", "4c", 0, 0.2756, 0.25]], "relaxed_in": "r²SCAN+rVV10", "before_relaxation": {"source": "a calculated one from the Alexandria database", "space_group": "Cmcm", "cell": {"a": 6.916, "b": 17.484, "c": 6.947}, "sites": [["La", "4c", 0, 0.077, 0.25], ["La", "4c", 0, 0.4163, 0.25], ["La", "8d", 0.25, 0.25, 0], ["Sn", "4c", 0, 0.6092, 0.25], ["Sb", "4c", 0, 0.8894, 0.25], ["N", "4c", 0, 0.2765, 0.25]]}}, "notes_on_the_results": {"notes": ["DFT reaches this structure both by itself and after a learned potential has taken the relaxation's first steps. No distortion of lower symmetry was looked for, except any that an order of spins or orbitals brings, so the crystal may be unstable against one.", "The formation energy is relative to double hcp La, grey Sn, rhombohedral Sb and N₂ molecules."]}, "run_times": {"relaxation_and_ground_state": ["The learned potential PET-MAD, first guess at the structure, which DFT may not use (14 atoms): 17 s on 4 vCPUs (Intel Xeon).", "r²SCAN+rVV10 single point, 2 runs (14 atoms, 24 k-points, spin-polarised): 24 to 32 s each on 4 vCPUs (AMD EPYC).", "r²SCAN+rVV10 single point, 16 runs: from 7 s (14 atoms, 120 k-points, light settings) to 4.7 min (56 atoms, 64 k-points, spin-polarised, light settings) on 16 vCPUs (AMD EPYC), summing to 12 min.", "r²SCAN+rVV10 relaxation, 5 runs (spin-polarised): from 26 s (14 atoms, 36 k-points, 4 steps) to 2.4 min (28 atoms, 60 k-points, 5 steps) on 16 vCPUs (AMD EPYC), summing to 6.7 min.", "r²SCAN+rVV10 single point with band energies (14 atoms, 216 k-points, bands at 110 k-points, spin-polarised): 68 s on 16 vCPUs (AMD EPYC).", "r²SCAN+rVV10 single point with density of states (14 atoms, 75 k-points, 600-point k-mesh for the density of states, spin-polarised): 43 s on 16 vCPUs (AMD EPYC).", "r²SCAN+rVV10+SOC single point with density of states (14 atoms, 75 k-points, 600-point k-mesh for the density of states): 2.2 min on 16 vCPUs (AMD EPYC).", "Together these used 6.1 vCPU-hours."]}}